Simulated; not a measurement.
{"formula": "NiPdF5", "space_group": "P-1", "property": "band gap and magnetic moments under pressure", "method": {"name": "r²SCAN+U (U = 2.4 eV on Ni), from cells of slightly less and more volume with the shape and atoms relaxed, at 0 K", "program": "dft", "known_error": "In our tests of r²SCAN on nine mostly stiff crystals without moments, the gap's dE/d ln V was on average 1.0 eV from the measured one and its dE/dP 7 meV per GPa, though a soft crystal's error per GPa can be many times that, and those tests say nothing of a magnet's slopes."}, "notes": ["The remaining notes are on the crystal's structure and ground state.", "r²SCAN+U can choose the wrong magnetic order, or give one to a crystal that really has none."], "caution": "The crystal's structure or ground state is in some doubt; see the notes after the results.", "values": {"gap_slope_with_pressure_meV_per_GPa": -44.9, "gap_slope_with_log_volume_eV": 1.41, "least_direct_gap_slope_with_log_volume_eV": 1.26, "log_moment_slope_with_log_volume": 0.14, "hydrostatic_bulk_modulus_GPa": 31.4}, "structure": {"cell": {"a": 5.023, "b": 5.324, "c": 7.666, "alpha": 71.38, "beta": 74.77, "gamma": 80.6}, "sites": [["Ni", "2i", 0.0342, 0.389, 0.2162], ["Pd", "1a", 0, 0, 0], ["Pd", "1h", 0.5, 0.5, 0.5], ["F", "2i", 0.2019, 0.6561, 0.9607], ["F", "2i", 0.2047, 0.2811, 0.7443], ["F", "2i", 0.2153, 0.7848, 0.5456], ["F", "2i", 0.2329, 0.0699, 0.1415], ["F", "2i", 0.3293, 0.4365, 0.319]], "relaxed_in": "r²SCAN+U (U = 2.4 eV on Ni)", "starting_structure": "a calculated one from the Alexandria database"}, "ground_state": {"method": "r²SCAN+U", "program": "dft", "energy_above_hull_meV_per_atom": 83, "band_gap_eV": 1.07, "magnetic_order": "ferrimagnetic"}, "notes_on_the_results": {"notes": ["With 2% less and more volume (steps of 0.02 in ln V), and the shape and atoms relaxed, in the same magnetic order, the pressure changes by +0.67 and −0.58 GPa, which is a bulk modulus of 31.4 GPa. Each 1% of volume changes a by 0.39%, b by 0.30% and c by 0.09%, and the angles too.", "The r²SCAN+U gap changes by −29 meV when squeezed and by +27 meV when stretched, so dE/d ln V is 1.41 eV and dE/dP is −44.9 meV per GPa.", "The least direct gap changes by −26 meV when squeezed and by +25 meV when stretched, so its dE/d ln V is 1.26 eV and its dE/dP is −40.2 meV per GPa.", "The integral of the spin density's size, which is 0.39 μB per atom, changes by −0.28% when squeezed and by +0.28% when stretched, so d ln m/d ln V is 0.14. The net moment doesn't change.", "The remaining notes are on the crystal's structure and ground state.", "The crystal's relaxation moved far from the starting structure.", "The crystal's relaxation began in space group C2/c with 14 atoms in the primitive cell, and didn't keep that symmetry.", "The crystal has moments on Pd, which has no U, and in our tests on such compounds the gap in r²SCAN+U was typically a third of HSE06's."]}, "run_times": {"this_property": ["r²SCAN+U relaxation in a fixed cell, 11 runs (14 atoms, 240 k-points, spin-polarised): from 35 s (2 steps) to 78 s (5 steps) on 16 vCPUs (AMD EPYC), summing to 11 min.", "r²SCAN+U single point with band energies, 3 runs (14 atoms, 240 k-points, spin-polarised): from 29 s (bands at 109 k-points) to 34 s (bands at 113 k-points) on 16 vCPUs (AMD EPYC), summing to 94 s.", "Together these used 3.4 vCPU-hours."]}}